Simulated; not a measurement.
{"material": "amorphous Si₈₄P₁₁B₅ oxide", "family": "silicate glasses and oxynitrides", "design": {"base": "Si", "second": "B", "second_percent": 5, "third": "P", "third_percent": 11, "fourth": null, "fourth_percent": 0, "nitrogen": 0}, "nominal_atomic_percent": {"B": 1.65, "O": 67.0, "P": 3.63, "Si": 27.72}, "method": "One cell of this glass, which learned potentials quenched from the melt and DFT then relaxed. One cell's values scatter about the glass's. Springs kept the hot anions from pairing. So fast a quench leaves more disorder than a real glass has, and the composition may really crystallise or unmix. VASP then calculated the cells in r²SCAN+rVV10 at one k-point, without spin. A cell counts as relaxed if no force is over 0.15 eV/Å. A learned potential proposes how the ions follow a strain or a field, and directions in which it slides are pinned. That can leave one cell's modulus a fifth too high. The moduli are Voigt's averages, an upper bound. Neighbours are counted within 1.32 times the cation's usual distance to its three nearest anions, and their means are over the cations. The mean bond length averages each kind of bond's median. The formation energy is from the elements' crystals and molecules, whose runs had their own cutoff and k-meshes, with no correction. The electrons' responses are plain r²SCAN's. The spectrum is of independent electrons on a finer mesh, with the empty bands raised by HSE06's shift. Tauc's line is fitted where α is 30,000 to 200,000 per cm, and no gap is given where it ends well below the cells' lowest transitions. The index is at 633 nm, from ε∞ in a finite field, with that spectrum's dispersion.", "check_against_measurements": {"summary": "Against measurements on dense films and bulk glasses of oxides and oxynitrides, this method's mean error, and its root-mean-square error in a change, were: density 1% low and 5% (45 cases); Young's modulus 18% low and 21% (29 cases); index 1% high and 3% (34 cases); dielectric constant κ 3% low and 37% (76 cases); Tauc gap 13% low and 23% (31 cases, and 1 with no value). Over amorphous materials of all sorts, they were 1% high and 2% for 50 bond lengths, and 1% high and 13% for 53 coordination numbers. No formation energy or thermal conductivity was compared.", "properties": {"density": {"bar": "met", "least_change_taken_as_resolved": "12%"}, "Young's modulus": {"bar": "missed, with an error in a change of 21% (23% among films), against a bar of 11% and 64% for predicting no change", "least_change_taken_as_resolved": "26%"}, "refractive index": {"bar": "missed, with an error in a change of 4.1% among films, against a bar of 3.5% and 19% for predicting no change", "least_change_taken_as_resolved": "7%"}, "dielectric constant κ": {"bar": "missed, with an error in a change of 37% (45% among films), against a bar of 15% and 90% for predicting no change", "least_change_taken_as_resolved": "57%"}, "Tauc gap": {"bar": "missed, with an error in a change of 23%, against a bar of 9% and 39% for predicting no change", "least_change_taken_as_resolved": "26%"}, "mean bond length": {"bar": "missed, with an error in a change of 2.7% among films, against a bar of 2% and 22% for predicting no change", "least_change_taken_as_resolved": "4%"}, "mean coordination number": {"bar": "missed, with an error in a change of 13% (15% among films), against a bar of 10% and 69% for predicting no change", "least_change_taken_as_resolved": "17%"}}}, "atoms_in_the_cell": {"B": 2, "O": 69, "P": 4, "Si": 28}, "density_g_per_cm3": 2.215, "youngs_modulus_gpa": 53.249, "mean_coordination": 3.912, "mean_bond_length_angstrom": 1.601, "formation_energy_ev_per_atom": -2.855, "static_dielectric_constant": 3.745, "refractive_index": 1.464, "tauc_gap_ev": 8.118, "bulk_modulus_gpa": 23.071, "shear_modulus_gpa": 23.872, "electronic_dielectric_constant": 2.122, "hse06_gap_between_levels_at_gamma_ev": 6.823, "failures": [], "structure_from_the_learned_potential": {"cubic_cell_side_angstrom": 11.547, "positions_angstrom": {"B": [[3.259, 10.1, 2.088], [7.039, 4.13, 0.947]], "O": [[6.263, 6.597, 4.233], [9.849, 3.38, 3.638], [10.874, 5.331, 6.339], [2.247, 8.507, 8.792], [7.07, 11.544, 9.267], [1.748, 3.624, 9.759], [4.348, 9.976, 1.371], [10.822, 11.334, 3.065], [6.99, 10.985, 3.893], [7.619, 2.732, 4.975], [8.378, 5.81, 5.661], [4.168, 3.536, 10.64], [3.249, 3.152, 1.553], [9.602, 8.964, 7.774], [6.323, 0.186, 1.455], [8.271, 3.621, 0.692], [8.784, 9.707, 10.072], [6.382, 9.891, 11.171], [5.202, 9.084, 4.029], [4.585, 0.121, 4.644], [11.474, 5.438, 3.778], [3.259, 1.518, 9.21], [6.686, 7.616, 6.562], [11.433, 5.427, 9.371], [0.513, 11.415, 5.442], [11.236, 9.842, 9.548], [6.187, 4.145, 6.779], [3.822, 10.541, 8.711], [5.761, 7.013, 11.016], [5.436, 7.444, 1.947], [1.648, 6.307, 5.466], [8.699, 10.611, 1.908], [4.466, 0.168, 11.038], [7.073, 1.799, 7.419], [0.787, 3.225, 2.625], [1.905, 11.149, 10.439], [5.928, 3.329, 0.979], [9.235, 5.548, 10.817], [3.828, 3.748, 8.031], [8.338, 8.11, 4.495], [6.883, 5.504, 1.195], [4.472, 2.632, 5.642], [9.764, 1.177, 4.993], [10.438, 4.824, 1.557], [9.856, 10.087, 5.141], [4.394, 5.431, 0.962], [3.991, 5.25, 5.928], [9.469, 0.666, 7.994], [6.095, 10.184, 6.251], [10.237, 8.905, 2.847], [10.243, 7.732, 9.927], [2.794, 1.876, 3.773], [4.363, 8.546, 7.351], [0.935, 0.048, 8.056], [10.82, 3.469, 10.996], [8.227, 1.476, 2.801], [10.919, 7.645, 5.07], [2.44, 9.943, 6.686], [8.674, 2.129, 9.663], [11.077, 2.9, 8.525], [2.738, 4.531, 3.758], [10.941, 10.223, 0.768], [6.582, 9.079, 8.672], [8.818, 3.726, 7.05], [11.107, 0.837, 10.113], [3.682, 6.957, 3.92], [9.145, 6.043, 8.209], [2.666, 0.957, 6.274], [2.274, 10.174, 2.8]], "P": [[10.253, 10.265, 2.04], [9.942, 9.076, 9.19], [5.63, 6.41, 0.783], [3.135, 9.299, 7.961]], "Si": [[4.402, 3.817, 0.651], [10.646, 11.411, 4.704], [4.588, 3.927, 6.617], [9.668, 4.334, 0.236], [7.547, 0.049, 2.506], [5.967, 8.882, 7.217], [11.037, 4.179, 2.898], [7.21, 10.019, 9.796], [10.173, 1.685, 9.104], [10.008, 6.188, 9.557], [5.134, 7.536, 3.556], [7.409, 3.116, 6.532], [3.0, 5.762, 4.769], [3.639, 1.374, 5.061], [3.241, 3.117, 9.391], [8.871, 2.195, 4.101], [5.406, 10.844, 0.468], [0.527, 11.207, 9.589], [0.168, 3.867, 9.67], [1.595, 11.357, 6.616], [9.848, 8.651, 4.429], [7.425, 7.03, 5.265], [2.381, 3.195, 2.932], [5.692, 10.486, 4.709], [0.065, 6.197, 5.182], [3.353, 0.063, 9.874], [7.972, 1.11, 8.558], [9.338, 5.241, 6.831]]}}, "structure_relaxed_by_dft": {"cubic_cell_side_angstrom": 11.514, "positions_angstrom": {"B": [[3.229, 10.067, 2.127], [7.027, 4.11, 0.956]], "O": [[6.249, 6.559, 4.198], [9.794, 3.417, 3.625], [10.859, 5.312, 6.327], [2.222, 8.483, 8.764], [7.038, 11.497, 9.256], [1.746, 3.614, 9.725], [4.299, 9.96, 1.381], [10.776, 11.309, 3.052], [7.004, 10.967, 3.896], [7.57, 2.728, 4.945], [8.366, 5.768, 5.619], [4.17, 3.519, 10.608], [3.23, 3.155, 1.549], [9.558, 8.942, 7.753], [6.294, 0.183, 1.463], [8.259, 3.591, 0.712], [8.751, 9.668, 10.056], [6.345, 9.841, 11.161], [5.214, 9.063, 4.0], [4.591, 0.123, 4.637], [11.431, 5.46, 3.767], [3.248, 1.514, 9.17], [6.657, 7.557, 6.545], [11.388, 5.41, 9.327], [0.512, 11.385, 5.422], [11.188, 9.807, 9.524], [6.189, 4.151, 6.778], [3.809, 10.501, 8.68], [5.77, 6.996, 10.955], [5.45, 7.434, 1.913], [1.658, 6.312, 5.455], [8.679, 10.579, 1.88], [4.456, 0.171, 11.005], [7.036, 1.776, 7.387], [0.771, 3.219, 2.644], [1.901, 11.112, 10.419], [5.911, 3.312, 1.003], [9.19, 5.513, 10.773], [3.818, 3.749, 8.001], [8.303, 8.092, 4.491], [6.879, 5.49, 1.17], [4.478, 2.638, 5.63], [9.744, 1.209, 4.977], [10.428, 4.827, 1.534], [9.801, 10.084, 5.134], [4.399, 5.429, 0.947], [4.004, 5.262, 5.9], [9.43, 0.644, 7.969], [6.092, 10.134, 6.243], [10.207, 8.89, 2.85], [10.191, 7.703, 9.895], [2.793, 1.869, 3.77], [4.34, 8.504, 7.329], [0.932, 0.04, 8.041], [10.784, 3.445, 10.95], [8.219, 1.482, 2.774], [10.887, 7.649, 5.089], [2.435, 9.907, 6.66], [8.636, 2.128, 9.625], [11.049, 2.88, 8.479], [2.73, 4.521, 3.757], [10.929, 10.183, 0.769], [6.553, 9.025, 8.661], [8.808, 3.684, 7.017], [11.065, 0.834, 10.093], [3.677, 6.95, 3.874], [9.094, 6.013, 8.172], [2.667, 0.958, 6.267], [2.265, 10.126, 2.868]], "P": [[10.226, 10.236, 2.03], [9.9, 9.046, 9.167], [5.636, 6.399, 0.755], [3.119, 9.263, 7.933]], "Si": [[4.392, 3.809, 0.653], [10.607, 11.398, 4.693], [4.591, 3.939, 6.597], [9.642, 4.312, 0.234], [7.536, 0.054, 2.494], [5.949, 8.828, 7.202], [11.002, 4.195, 2.894], [7.172, 9.971, 9.785], [10.136, 1.674, 9.07], [9.96, 6.161, 9.518], [5.136, 7.517, 3.519], [7.384, 3.097, 6.509], [3.003, 5.765, 4.745], [3.646, 1.376, 5.057], [3.239, 3.114, 9.358], [8.838, 2.213, 4.079], [5.374, 10.807, 0.482], [0.519, 11.167, 9.575], [0.169, 3.851, 9.628], [1.593, 11.323, 6.596], [9.81, 8.64, 4.433], [7.402, 6.987, 5.242], [2.37, 3.187, 2.933], [5.701, 10.458, 4.701], [0.074, 6.201, 5.179], [3.345, 0.062, 9.84], [7.932, 1.093, 8.532], [9.316, 5.205, 6.8]]}}, "run_times": ["melt and quench on the learned potential PET-MAD-S 1.6 (with VASP's single points, to correct its pressure), 6 runs (97 to 103 atoms): 5,389 to 8,066 s each on 4 vCPUs (AMD EPYC).", "r²SCAN+rVV10 relaxation in VASP, 6 runs (97 to 103 atoms): 253 to 998 s each on 16 vCPUs (AMD EPYC, Intel Xeon).", "r²SCAN response to a field in VASP, 4 runs (97 to 103 atoms): 1,377 to 2,858 s each on 16 vCPUs (AMD EPYC).", "r²SCAN response to a field in VASP (again, by damped steps, as the Born charges had missed their sum rule), 3 runs (100 to 103 atoms): 1,896 to 2,550 s each on 16 vCPUs (AMD EPYC).", "r²SCAN+rVV10 force constants in VASP, 4 runs (97 to 103 atoms): 467 to 669 s each on 16 vCPUs (AMD EPYC).", "r²SCAN+rVV10 elastic constants in VASP, 6 runs (97 to 103 atoms): 688 to 1,251 s each on 16 vCPUs (AMD EPYC, Intel Xeon).", "HSE06 levels in VASP, 4 runs (97 to 103 atoms): 134 to 189 s each on 16 vCPUs (AMD EPYC).", "r²SCAN optical spectrum in VASP, 4 runs (97 to 103 atoms): 515 to 1,171 s each on 16 vCPUs (AMD EPYC)."]}